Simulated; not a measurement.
{"formula": "La2Pt3GaGe4", "space_group": "P-4m2", "property": "plasma frequency and Fermi velocity", "method": {"name": "r²SCAN", "program": "The DFT code and BoltzTraP2 26.3.1", "known_error": "In our tests on 28 metals, its plasma frequencies missed the measured ones by 13% in the median and were mostly too high, most of all in the magnets Fe and FeSn, at 1.7 and 2.6 times the measured."}, "notes": ["BoltzTraP2 interpolated the bands from 660 irreducible k-points. The sums over the Fermi surface are at 300 K, without spin–orbit coupling. The plasma frequency is Drude's, unscreened. All electrons are taken to have one mean free path λ, which isn't calculated. Correlations that make electrons heavier are left out."], "values": {"plasma_frequency_eV": 4.54, "rms_fermi_velocity_1e5_m_per_s": 6.57, "resistivity_times_mean_free_path_1e-16_ohm_m2": 16.4, "lowest_plasma_frequency_eV": 2.88, "highest_plasma_frequency_eV": 5.17, "resistivity_times_mean_free_path_along_best_axis_1e-16_ohm_m2": 13.0, "resistivity_times_mean_free_path_along_worst_axis_1e-16_ohm_m2": 34.4}, "structure": {"cell": {"a": 4.383, "c": 10.218}, "sites": [["La", "2g", 0, 0.5, 0.2534], ["Pt", "1a", 0, 0, 0], ["Pt", "2g", 0, 0.5, 0.6202], ["Ga", "1b", 0.5, 0.5, 0], ["Ge", "1c", 0.5, 0.5, 0.5], ["Ge", "1d", 0, 0, 0.5], ["Ge", "2g", 0, 0.5, 0.8629]], "relaxed_in": "r²SCAN", "starting_structure": "a calculated one from the Alexandria database"}, "ground_state": {"method": "r²SCAN", "program": "dft", "energy_above_hull_meV_per_atom": 13, "magnetic_order": "none"}, "notes_on_the_results": {"notes": ["The plasma frequency is 5.17 eV in the ab plane and 2.88 along c, with a root mean square of 4.54. On their own k-mesh, these sums have 0.36 states per eV and atom at the Fermi level.", "The resistivity times λ is 13.0 × 10⁻¹⁶ Ω m² in the ab plane and 34.4 along c, with a harmonic mean of 16.4."]}, "run_times": {"this_property": ["r²SCAN single point with band energies (10 atoms, 256 k-points, bands at 50 k-points): 21 s on 4 vCPUs (AMD EPYC).", "r²SCAN single point with band energies, 6 runs (10 atoms, 256 k-points): from 14 s (bands at 115 k-points) to 38 s (bands at 660 k-points) on 16 vCPUs (AMD EPYC), summing to 2.8 min.", "BoltzTraP2, band interpolation and Boltzmann transport, 4 runs (10 atoms, 5 bands): from 4 s (50 irreducible k-points) to 6 s (660 irreducible k-points) on 4 vCPUs (Intel Xeon), summing to 20 s.", "Together these used 47 vCPU-minutes."]}}